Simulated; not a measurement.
{"material": "amorphous HfO₂", "defect": "interstitial F", "method": "These results are calculated by density functional theory, in the hybrid HSE06 unless a key names another functional. The film is modelled by 6 periodic cells, with no surface, which were chosen from 12 for a low energy and a wide gap. First the learned potential PET-MAD-S 1.6 quenched them from the melt at about 70 K/ps, with springs to keep hot anions from pairing. r²SCAN then aged each by keeping whichever of over 100 local disturbances lowered it, and r²SCAN+rVV10 relaxed it to zero stress. Plain r²SCAN then relaxed its atoms once more. Each site is a random hollow of a cell. The film only relaxes about the defect, and isn't melted or annealed with it, so an impurity that was there during growth may be bonded otherwise. The search can move the defect by a bond or more, and to another place at each charge. Our plane-wave PAW DFT code relaxed each charge at fixed volume and spin, first in r²SCAN (500 eV) from distorted starts and from the neighbouring charges' structures, and then in HSE06 (450 eV) from the best of those, at Γ. Spin–orbit coupling and zero-point motion are left out. Charged cells have Kumagai and Oba's correction, and vertical levels that of Gake et al., both in our own code, with the film's dielectric constants from perturbation theory in r²SCAN, at Γ in one to three of its cells.", "known_error": "In our tests, mostly on vacancies, H and main-group guests in oxides and nitrides, a site's thermodynamic level in HSE06 moved by 0.05 eV in VASP at the same structures (root mean square), by 0.2 in a cell four times as large, and by 0.2 with 60% more starts, which moved a mean of six sites by 0.1. Most hardly moved, and a few by 1 eV or more. Those starts moved HSE06's vertical levels by 0.4 eV, and formation energies in both HSE06 and r²SCAN by 0.2, apart from two sites in Si₃N₄. Where we compared them, HSE06's gaps of such cells lay from about 1.5 eV under measured ones (SiO₂ and AlN) to about 1 over (Nb₂O₅), so whether a level near an edge is in a real film's gap isn't settled.", "check_against_measurements": "In HSE06, eleven vertical levels in amorphous oxides were 0.9 eV from measured absorption, photoemission and detrapping energies (root mean square), which misses our bar of 0.6, though an absorption also has the attraction that these leave out. The error in a change was 1.2 eV, against 2.1 for predicting none. HSE06's thermodynamic levels in two silicate glasses failed against redox potentials in melts: under 80% of pairs were in order, and changes were worse than predicting none. A melt compensates each charge and these cells don't, and the errors follow the defect's charge, by about 1 eV for each unit.", "definitions": "A level is the Fermi level at which two relaxed charges are equal in energy, whatever barrier lies between them. A vertical level keeps the atoms of its first charge, and has no attraction between electron and hole. Each method's edges are its own highest filled and lowest empty levels of the same cell with nothing added. They can be tail states, and they and the film's own traps can lie on the miscoordinated atoms that a fast quench leaves. U is the level at which a charge gains an electron less that at which it loses one. It is given only at sites where every carrier is on or beside the defect, so its mean needn't be the difference of the mean levels. A carrier counts as spread if under about half of it lies in a sphere of 15 atoms' volume. So small a cell can't hold a shallow, hydrogen-like state. A state with no unpaired electron is spin-restricted. Each method has its own state of each charge, which is the lowest that it found, except that one with a spread carrier has to be 0.7 eV lower to count, and one with a carrier trapped elsewhere 0.5 eV. Charges that weren't tried can be lower, as the film itself can trap further carriers. A bond is any contact within 0.45 Å of the covalent radii's sum that no third atom bridges at over 80°. Formation energies have the Fermi level at the method's own valence edge, and exchange atoms with F₂ molecules. They leave out what the glass itself gained, where undoing the defect shows a gain. An atom's spin or share is that in its Voronoi cell.", "charges_tried": ["0", "−1"], "site": "2 of 6", "place_angstrom": [9.85, 8.4, 2.25], "the_host_cells_atoms_by_number_of_bonds_in_r2scan": {"Hf": {"6": 9, "7": 20, "8": 6, "9": 1}, "O": {"2": 1, "3": 37, "4": 32, "5": 2}}, "structure_before_relaxing_made_from_the_r2scan_host": {"lattice_angstrom": [[10.716, 0.198, -0.135], [0.195, 10.856, 0.181], [-0.131, 0.181, 10.721]], "positions_angstrom": {"Hf1": [1.67, 3.96, 5.41], "Hf2": [6.84, 9.04, 3.73], "Hf3": [1.4, 0.49, 5.13], "Hf4": [10.37, 1.7, 2.47], "Hf5": [6.75, 5.89, 2.44], "Hf6": [5.94, 1.47, 8.75], "Hf7": [9.3, 11.17, 10.78], "Hf8": [10.06, 5.91, 7.61], "Hf9": [9.34, 3.9, 4.69], "Hf10": [2.89, 4.46, 9.14], "Hf11": [5.9, 4.32, 7.35], "Hf12": [5.94, 4.17, 10.67], "Hf13": [2.96, 1.64, 7.52], "Hf14": [10.06, 9.2, 4.92], "Hf15": [5.26, 6.97, 9.06], "Hf16": [3.14, 9.58, 9.57], "Hf17": [7.66, 6.71, 5.67], "Hf18": [6.6, 9.41, 0.5], "Hf19": [2.44, 4.19, 1.81], "Hf20": [4.82, 9.37, 6.46], "Hf21": [9.97, 4.2, 0.06], "Hf22": [1.61, 8.99, 2.24], "Hf23": [10.19, 6.52, 2.88], "Hf24": [7.77, 9.19, 8.01], "Hf25": [6.88, 1.93, 2.2], "Hf26": [0.23, 10.12, 8.13], "Hf27": [4.4, 6.13, 4.87], "Hf28": [4.11, 7.13, 1.28], "Hf29": [2.0, 7.46, 6.84], "Hf30": [1.72, 1.21, 0.14], "Hf31": [8.98, 7.84, 10.76], "Hf32": [9.47, 2.66, 7.6], "Hf33": [4.57, 2.64, 4.63], "Hf34": [1.31, 6.86, 10.36], "Hf35": [4.22, 10.75, 2.73], "Hf36": [7.54, 0.67, 5.51], "O37": [5.91, 6.32, 6.53], "O38": [1.08, 9.46, 6.24], "O39": [8.3, 10.36, 4.19], "O40": [10.89, 7.74, 1.1], "O41": [1.42, 5.94, 8.25], "O42": [3.9, 3.96, 0.49], "O43": [8.36, 4.91, 6.44], "O44": [4.77, 8.72, 10.52], "O45": [1.63, 2.27, 1.87], "O46": [2.92, 12.92, 5.52], "O47": [9.86, 4.17, 8.78], "O48": [5.77, 6.01, 0.48], "O49": [3.08, 4.05, 3.8], "O50": [10.38, 2.18, 0.23], "O51": [2.34, 2.45, 9.4], "O52": [8.77, 2.79, 3.06], "O53": [10.02, 6.48, 9.68], "O54": [5.26, 10.09, 4.49], "O55": [4.22, 5.5, 7.98], "O56": [8.57, 6.46, 1.55], "O57": [6.48, 1.84, 4.32], "O58": [3.57, 8.38, 7.98], "O59": [6.67, 10.97, 7.29], "O60": [7.33, 10.84, 9.79], "O61": [0.13, 5.08, 4.43], "O62": [7.0, 8.8, 5.87], "O63": [0.42, 2.4, 4.34], "O64": [8.83, 2.14, 5.75], "O65": [1.35, 4.74, 10.56], "O66": [10.68, 10.97, 4.02], "O67": [6.36, 8.0, 1.96], "O68": [7.37, 2.75, 7.96], "O69": [8.59, 9.35, 1.06], "O70": [3.64, 8.67, 2.54], "O71": [2.53, 3.62, 7.25], "O72": [4.54, 1.8, 2.78], "O73": [8.55, 0.98, 1.52], "O74": [10.65, 4.05, 6.44], "O75": [2.51, 5.83, 5.66], "O76": [3.22, 0.0, 0.67], "O77": [6.55, 5.36, 8.98], "O78": [4.63, 5.95, 2.85], "O79": [8.79, 7.82, 4.11], "O80": [1.26, 8.44, 8.75], "O81": [4.18, 0.38, 8.78], "O82": [0.54, 10.55, 1.32], "O83": [3.32, 10.74, 6.54], "O84": [2.19, -0.24, 3.37], "O85": [8.21, 5.38, 3.88], "O86": [5.37, 4.34, 5.25], "O87": [2.31, 6.24, 1.68], "O88": [6.34, 3.89, 2.11], "O89": [6.27, 7.04, 4.18], "O90": [4.9, 2.24, 6.76], "O91": [5.87, 8.63, 8.04], "O92": [10.81, 4.87, 1.8], "O93": [6.27, 1.91, 0.17], "O94": [0.72, 1.14, 7.0], "O95": [8.09, 4.01, 0.23], "O96": [6.27, 10.57, 2.16], "O97": [10.72, 7.36, 6.23], "O98": [2.37, 8.43, 0.4], "O99": [3.75, 7.97, 5.53], "O100": [9.25, 10.14, 6.7], "O101": [8.51, 7.34, 7.49], "O102": [0.61, 8.02, 3.7], "O103": [9.55, 9.42, 9.36], "O104": [4.92, 3.32, 8.99], "O105": [7.22, 8.08, 9.89], "O106": [3.35, 6.57, 10.04], "O107": [1.63, 10.9, 9.43], "O108": [9.58, 1.03, 8.72], "F109": [9.85, 8.4, 2.25]}}, "gap_in_hse06_ev": 5.43, "gap_in_r2scan_ev": 4.33, "levels": [{"charges": "0/−1", "above_valence_edge_in_hse06_ev": 1.03, "below_conduction_edge_in_hse06_ev": 4.41, "above_valence_edge_in_r2scan_ev": 0.31, "notes_on_hse06": ["Here a carrier lies mainly on the film's atoms beyond the defect's first neighbours at charge 0, in a trap that the film has anyway or that the defect made."]}], "states_in_hse06": [{"charge": "0", "unpaired_electrons": 1, "carriers": "some trapped elsewhere in the film", "lowest_of_the_charges_tried_at_fermi_levels": "below 1.03 eV", "formation_energy_in_hse06_ev": -0.51, "formation_energy_in_r2scan_ev": -0.87, "bonds_of_the_added_F": "Hf at 2.17, Hf at 2.21, Hf at 2.29 Å", "atoms_with_most_spin": [{"atom": "O95", "spin": 0.84, "from_the_added_atom_angstrom": 6.0, "bonds": "Hf at 2.10, Hf at 2.23 Å"}], "other_minima": [{"uncorrected_energy_over_this_in_hse06_ev": 0.72, "unpaired_electrons": 1, "carriers": "on or beside the defect"}], "unpaired_electrons_tried_in_either_method": [1], "starts": {"HSE06": 3, "r²SCAN": 20}, "largest_force_ev_per_angstrom": 0.025, "relaxed_positions_of_atoms_that_moved_over_0.15_angstrom": {"Hf4": [10.3, 1.34, 2.72], "Hf7": [9.26, 11.19, 10.55], "Hf12": [5.82, 4.09, 10.74], "Hf14": [10.31, 9.05, 4.88], "Hf21": [10.23, 3.92, 0.08], "Hf22": [1.41, 8.94, 2.14], "Hf25": [6.96, 1.75, 2.27], "Hf30": [1.63, 1.13, 0.02], "Hf32": [9.51, 2.71, 7.82], "Hf35": [4.05, 10.73, 2.72], "Hf36": [7.88, 0.68, 5.4], "O38": [1.23, 9.42, 6.23], "O39": [7.98, 10.7, 3.76], "O43": [8.44, 5.04, 6.38], "O45": [0.97, 2.38, 1.55], "O47": [9.55, 4.41, 8.89], "O49": [2.96, 3.96, 3.75], "O50": [10.38, 2.05, -0.78], "O52": [8.76, 2.53, 3.29], "O53": [10.06, 6.67, 9.6], "O54": [5.09, 10.02, 4.39], "O56": [8.48, 6.59, 1.61], "O59": [6.86, 11.08, 7.16], "O62": [6.93, 8.91, 5.76], "O64": [8.79, 2.31, 5.97], "O66": [10.35, 11.19, 4.75], "O68": [7.37, 2.87, 8.11], "O69": [8.5, 9.44, 0.95], "O70": [3.43, 8.69, 2.56], "O72": [4.36, 1.75, 2.87], "O73": [8.74, 1.26, 1.29], "O82": [0.48, 10.55, 0.99], "O84": [1.77, -0.07, 3.22], "O88": [6.51, 3.8, 2.08], "O96": [6.07, 10.62, 2.03], "O100": [9.27, 9.88, 6.56], "O102": [0.78, 7.75, 3.73], "O108": [9.27, 0.75, 8.32], "F109": [10.28, 9.91, 2.84]}}, {"charge": "−1", "unpaired_electrons": 0, "lowest_of_the_charges_tried_at_fermi_levels": "above 1.03 eV", "formation_energy_in_hse06_ev": 0.52, "formation_energy_in_r2scan_ev": -0.56, "correction_included_in_hse06_ev": -0.01, "bonds_of_the_added_F": "Hf at 2.17, Hf at 2.20, Hf at 2.29 Å", "other_minima": [{"uncorrected_energy_over_this_in_hse06_ev": 0.12, "unpaired_electrons": 0}], "unpaired_electrons_tried_in_either_method": [0], "starts": {"HSE06": 2, "r²SCAN": 11}, "largest_force_ev_per_angstrom": 0.024, "relaxed_positions_of_atoms_that_moved_over_0.15_angstrom": {"Hf4": [10.31, 1.33, 2.69], "Hf7": [9.25, 11.19, 10.54], "Hf14": [10.31, 9.05, 4.87], "Hf21": [10.07, 3.97, 0.05], "Hf22": [1.4, 8.94, 2.14], "Hf25": [6.97, 1.78, 2.25], "Hf30": [1.59, 1.17, 0.03], "Hf32": [9.57, 2.68, 7.78], "Hf35": [4.03, 10.71, 2.71], "Hf36": [7.87, 0.67, 5.38], "O39": [7.99, 10.65, 3.78], "O43": [8.48, 5.07, 6.35], "O45": [0.98, 2.35, 1.6], "O47": [9.64, 4.38, 8.79], "O50": [10.34, 2.06, -0.76], "O52": [8.75, 2.52, 3.29], "O53": [10.03, 6.62, 9.63], "O54": [5.08, 10.0, 4.38], "O56": [8.46, 6.63, 1.63], "O59": [6.85, 11.07, 7.15], "O62": [6.91, 8.89, 5.76], "O64": [8.77, 2.32, 5.96], "O66": [10.35, 11.19, 4.75], "O67": [6.2, 8.05, 1.95], "O68": [7.37, 2.87, 8.1], "O69": [8.49, 9.44, 0.94], "O70": [3.41, 8.68, 2.56], "O72": [4.23, 1.73, 2.89], "O73": [8.74, 1.21, 1.31], "O82": [0.47, 10.56, 0.99], "O84": [1.75, -0.1, 3.24], "O95": [8.18, 4.09, 0.33], "O96": [6.06, 10.64, 2.04], "O100": [9.26, 9.88, 6.56], "O102": [0.77, 7.75, 3.72], "O108": [9.26, 0.74, 8.32], "F109": [10.27, 9.9, 2.84]}}]}